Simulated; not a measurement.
{"formula": "La2Ni2Zn", "space_group": "P4/mbm", "property": "orbital make-up of the electronic states", "method": {"name": "r²SCAN, with Löwdin's projections of the states", "program": "our DFT code", "known_error": "In our tests on 61 crystals, our DFT code and VASP agreed within 0.05 eV on a centre and 1 point on a share nine times in ten, but another choice of orbitals often changes a share by 10 to 60% of itself, and typically moves a centre by 0.1 eV, or by 0.3 for an early metal's d and 0.7 for a metal's p."}, "notes": ["Our DFT code projects the states on free atoms' orbitals, made orthogonal by Löwdin's method, and our own script averages over energy, so counts and shares are approximate.", "A shell's centre is the mean energy of the middle 80% of its filled states, over all its element's atoms, and its marks are the means around their 10% and 90% points. Its count includes its share of the bonds, so a formally empty shell has one too.", "In our tests against measurement (in arXiv:1505.05245 and arXiv:2007.11150), r²SCAN put the d states of Zn and Cd 1.6 to 3.2 eV too high.", "Energies are from the Fermi level, and states are counted down to −12 eV, or −17 for La 5d and Zn 3d. A shell may have gaps between its marks, so its centre is a mean and needn't be a level. Weight in a distant band can pull a mark far out, and the centre too.", "Densities of states are of both spins, and are converged to about 5%, except beside narrow peaks and in dips. Those at the Fermi level are averaged over about 0.1 eV, so beside a steep edge they take in its tail.", "The rest of the states lies in shells that aren't named, such as most elements' outer s, or in no orbital, as between the atoms. Most metals' empty p shells aren't projected on, so their neighbours' counts and shares take in part of that weight.", "The d shell of La is wide enough to take in part of the neighbours' states, so its weight in the filled states and at the Fermi level can be too high.", "The f shell of La is empty in the free atom, so its count is mixed in from other states, and its weight in the filled states and at the Fermi level depends much on the projection."], "caution": "The crystal's structure or ground state is in some doubt; see the notes after the results.", "values": {"filled_shells": {"La 5d": {"electrons_per_atom": 2.6, "centre_eV": -2.1, "lower_mark_eV": -4.3, "upper_mark_eV": -0.3}, "La 4f": {"electrons_per_atom": 0.2, "centre_eV": -1.47, "lower_mark_eV": -2.9, "upper_mark_eV": -0.3}, "Ni 3d": {"electrons_per_atom": 8.9, "centre_eV": -1.78, "lower_mark_eV": -2.5, "upper_mark_eV": -1.0}, "Zn 3d": {"electrons_per_atom": 10.0, "centre_eV": -7.09, "lower_mark_eV": -7.1, "upper_mark_eV": -7.0}}, "states_at_the_fermi_level_per_eV_per_atom": 0.63, "mean_states_per_eV_per_atom_in_ranges_from_the_fermi_level": {"−1.5 to 0 eV": 1.16, "−0.3 to 0 eV": 0.65, "0 to 0.3 eV": 0.67, "0 to 1.5 eV": 0.78}, "shares_at_the_fermi_level_percent": {"La 5d": 50, "Ni 3d": 20, "La 4f": 6, "the rest": 24}, "states_at_the_fermi_level_per_eV_per_atom_of_its_element": {"La 5d": 0.78, "La 4f": 0.089, "Ni 3d": 0.31, "Zn 3d": 0.007}}, "structure": {"cell": {"a": 7.379, "c": 3.88}, "sites": [["La", "4g", 0.1821, 0.6821, 0], ["Ni", "4h", 0.3818, 0.8818, 0.5], ["Zn", "2b", 0, 0, 0.5]], "relaxed_in": "r²SCAN", "starting_structure": "a calculated one from the Alexandria database"}, "ground_state": {"method": "r²SCAN", "program": "our DFT code", "energy_above_hull_meV_per_atom": 25, "magnetic_order": "none"}, "notes_on_the_results": {"notes": ["Within 1.5 eV of the Fermi level the density of states, per eV and atom and averaged over about 0.1 eV, is highest (2.71) at −1.35 eV. It stays above half of that from −2.58 to −1.12 eV, which reaches beyond those 1.5 eV. Within 1.5 eV of the Fermi level it is lowest (0.56) at −0.50 eV.", "The remaining notes are on the crystal's structure and ground state.", "Another structure of this formula, one from the Materials Project in space group Immm, lies 22 meV per atom below the crystal."]}, "run_times": {"this_property": ["Our DFT code, r²SCAN single point with density of states (10 atoms, 225 k-points, 1,377-point k-mesh for the density of states): 37 s on 16 vCPUs (Intel Xeon)."]}}